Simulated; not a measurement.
{"formula": "Y2MgGa9", "space_group": "P4/mmm", "property": "optical response and colour of a metal", "method": {"name": "r²SCAN", "program": "dft", "known_error": "In our tests on 21 metals, its reflectance near 633 nm missed the measured one by 4 percentage points in the median, but by 19 to 28 in copper, TiN and AuAl₂, and in an earlier test by 38 in VN."}, "notes": ["The spectrum is that of independent particles, without local fields or spin–orbit coupling. The free electrons' damping isn't calculated, but taken as 0.1 eV. The transitions between bands are smeared by 0.1 eV, and their lifetimes, which would smooth peaks and dips, are left out.", "A reflectance is a flat surface's at normal incidence, and the colour is that of its mirror reflection in daylight. They and ε are means over polarisations. The film is free-standing and has that mean ε, and the sunlight is AM1.5G. The sphere is far smaller than the wavelength, and a value for a range is a mean over photon energy.", "The lowest plasmon is taken as the first energy at which ε₁ rises through zero with an ε₂ under 2, or under 5 if that zero is sharp. The strongest peak of energy loss can lie far higher. Over 8 eV ε₁ often grazes zero, so the plasmon can be many eV wide, and another zero could have counted. Its energy hasn't been tested against measurement."], "values": {"unscreened_plasma_energy_of_free_electrons_eV": 6.41, "least_unscreened_plasma_energy_over_polarisations_eV": 5.88, "polarisation_of_plasmon_and_onset": "across c", "lowest_plasmon_eV": 14.06, "interband_onset_eV": null, "reflectance_percent": {"450 nm": 77, "550 nm": 76, "633 nm": 76, "650 nm": 76}, "permittivity_at_633_nm": {"ε1": -25, "ε2": 35}, "interband_ε2": {"0.5 eV": 109, "0.75 eV": 68, "1 eV": 64, "1.25 eV": 54, "1.5 eV": 49, "2 eV": 33, "3 eV": 13, "5 eV": 5.3}, "plasmonic_quality_−ε1/ε2_at_633_nm": 0.72, "colour_CIELAB": {"L*": 90, "a*": 0, "b*": 0, "C*": 0}, "sunlight_absorbed_by_an_opaque_piece_percent": 23, "daylight_through_a_10_nm_film_percent": 11, "width_of_hyperbolic_range_eV": 0.0, "absorption_of_a_small_sphere_in_water_um2_per_um3": {"400 to 700 nm": 7.7, "700 to 1350 nm": 2.3}, "mean_interband_ε2_from_800_to_2500_nm": 64}, "structure": {"cell": {"a": 4.219, "c": 12.609}, "sites": [["Y", "2g", 0, 0, 0.328], ["Mg", "1a", 0, 0, 0], ["Ga", "1c", 0.5, 0.5, 0], ["Ga", "2e", 0, 0.5, 0.5], ["Ga", "2h", 0.5, 0.5, 0.3416], ["Ga", "4i", 0, 0.5, 0.1547]], "relaxed_in": "r²SCAN", "starting_structure": "a calculated one from the Alexandria database"}, "ground_state": {"method": "r²SCAN", "program": "dft", "energy_above_hull_meV_per_atom": 75, "magnetic_order": "none"}, "notes_on_the_results": {"notes": ["The free electrons' plasma energy is 6.41 eV (6.7 across c and 5.9 along c). The plasmon is given for light polarised across c, where the crystal conducts best. With the transitions between bands, the lowest plasmon lies at 14.06 eV, where that polarisation's ε₁ rises through zero and ε₂, with the free electrons' part, is 0.11.", "For light polarised across c, the ε₂ of the transitions between bands is already over 1 at 0.3 eV, the lowest energy that is looked at, so no onset is given. A clear window, in which it stays under 1 just above the plasmon, is looked for only where the plasmon lies under 5 eV.", "The absorption of a small sphere of it in water has no strong, clear peak between 0.5 and 5 eV, but rises to 78 μm² per μm³ by 5 eV. The sphere's plasmon needs ε₁ near −3.5 and a small ε₂."]}, "run_times": {"this_property": ["r²SCAN single point with independent-particle optics (12 atoms, 256 k-points, 128-point k-mesh for the optics, 154 bands, k·p interpolation between the k-points): 2.0 min on 4 vCPUs (AMD EPYC)."]}}